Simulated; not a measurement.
{"formula": "CsRb2AsCl6", "space_group": "P2_1/c", "property": "electric field gradients and quadrupole couplings", "method": {"name": "r²SCAN+rVV10", "program": "dft", "known_error": "In our tests on 74 crystals, 83 quadrupole couplings of various elements lay typically 10% from the measured ones, and within 25% four times in five, though small ones can be far off."}, "notes": ["The gradients are for atoms at rest. Vzz is the tensor's principal value of largest size. A coupling is the size of eQVzz/h, for the isotope's tabulated quadrupole moment Q (Stone, IAEA, INDC(NDS)-0833, 2021). A site's number counts its element's sites in the structure's order.", "The remaining notes are on the crystal's structure and ground state.", "The gap of a halide in r²SCAN+rVV10 is typically 25 to 35% too narrow, by our tests."], "caution": "Some of these results are doubtful; see the notes after them.", "values": {"sites": {"Cs": {"Vzz_1e21_V_per_m2": 5.63, "asymmetry": 0.9, "isotope": "133Cs", "quadrupole_coupling_size_MHz": 0.467, "highest_NQR_line_MHz": 0.091}, "Rb": {"Vzz_1e21_V_per_m2": 3.19, "asymmetry": 0.49, "isotope": "87Rb", "quadrupole_coupling_size_MHz": 10.3, "highest_NQR_line_MHz": 5.36}, "As": {"Vzz_1e21_V_per_m2": -1.25, "asymmetry": 0.62, "isotope": "75As", "quadrupole_coupling_size_MHz": 9.38, "highest_NQR_line_MHz": 4.99}, "Cl1": {"Vzz_1e21_V_per_m2": 13.1, "asymmetry": 0.09, "Vzz_axis": "towards a neighbouring As", "isotope": "35Cl", "quadrupole_coupling_size_MHz": 25.8, "highest_NQR_line_MHz": 12.9}, "Cl2": {"Vzz_1e21_V_per_m2": 12.7, "asymmetry": 0.09, "Vzz_axis": "towards a neighbouring As", "isotope": "35Cl", "quadrupole_coupling_size_MHz": 25.1, "highest_NQR_line_MHz": 12.5}, "Cl3": {"Vzz_1e21_V_per_m2": 13.6, "asymmetry": 0.12, "Vzz_axis": "towards a neighbouring As", "isotope": "35Cl", "quadrupole_coupling_size_MHz": 26.8, "highest_NQR_line_MHz": 13.4}}}, "structure": {"cell": {"a": 7.504, "b": 8.27, "c": 13.383, "beta": 128.11}, "sites": [["Cs", "2a", 0, 0, 0], ["Rb", "4e", 0.2759, 0.078, 0.7417], ["As", "2d", 0.5, 0, 0.5], ["Cl", "4e", 0.1452, 0.0737, 0.2867], ["Cl", "4e", 0.2728, 0.6584, 0.0456], ["Cl", "4e", 0.4512, 0.2486, 0.0885]], "relaxed_in": "r²SCAN+rVV10", "starting_structure": "a calculated one from the Alexandria database"}, "ground_state": {"method": "r²SCAN+rVV10", "program": "dft", "energy_above_hull_meV_per_atom": 65, "magnetic_order": "none"}, "notes_on_the_results": {"notes": ["By Löwdin's projections, Cl1's p orbital along the axis of Vzz holds 1.66 electrons, and the two across it 1.93 each on average; Cl2's p orbital along the axis of Vzz holds 1.65 electrons, and the two across it 1.93 each on average; Cl3's p orbital along the axis of Vzz holds 1.66 electrons, and the two across it 1.93 each on average. These counts move charge from anions to cations, so they compare only between sites with like neighbours, and to about 0.03 electron. In our tests such counts followed large changes of a gradient, but not always those of about 10%.", "Where the asymmetry is near 1, Vzz's sign and axis say little."]}, "run_times": {"this_property": ["r²SCAN+rVV10 single point with electric field gradients (20 atoms, 60 k-points): 20 s on 16 vCPUs (Intel Xeon).", "r²SCAN+rVV10 single point (20 atoms, 60 k-points): 24 s on 16 vCPUs (Intel Xeon).", "Together these used 12 vCPU-minutes."]}}